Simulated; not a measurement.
{"formula": "Mn2Fe4GeSi", "space_group": "P-4m2", "property": "Bader charges", "method": {"name": "r²SCAN, with Bader's analysis of the density", "program": "our DFT code", "known_error": "In our tests on over 100 crystals, our DFT code's and VASP's mean charges of an element differed by 0.01 e in the median, and by about 0.3 e at most, in perchlorates, where our DFT code's match a calculation with all the electrons."}, "notes": ["A Bader charge is not an oxidation state: in a salt it's usually smaller, and in an alloy it also counts how the atoms share the space.", "Our own script averages the atoms' charges, and gives any maximum of the density on a bond between two like atoms of a non-metal or metalloid to those atoms.", "Electrons between the atoms, as in an electride, count as an atom's unless the density has a maximum there.", "The remaining notes are on the crystal's structure and ground state.", "r²SCAN puts the magnetic metals Cr, Fe and Co too low in energy beside many of their compounds, so one that has been made can seem unstable, most of all where that element is among its competing phases.", "r²SCAN can give a metal moments that are too large, or that the real one lacks, and can choose the wrong order."], "caution": "The crystal's structure or ground state is in some doubt; see the notes after the results.", "structure": {"cell": {"a": 3.779, "c": 6.72}, "sites": [["Mn", "2g", 0, 0.5, 0.2554], ["Fe", "1a", 0, 0, 0], ["Fe", "1c", 0.5, 0.5, 0.5], ["Fe", "2g", 0, 0.5, 0.7423], ["Ge", "1b", 0.5, 0.5, 0], ["Si", "1d", 0, 0, 0.5]], "relaxed_in": "r²SCAN", "starting_structure": "a calculated one from the Open Quantum Materials Database"}, "values": {"mean_charges_e": {"Mn": 0.35, "Fe": 0.04, "Ge": -0.48, "Si": -0.38}, "mean_basin_volumes_Å3": {"Mn": 10.8, "Fe": 11.4, "Ge": 15.0, "Si": 13.8}}, "ground_state": {"method": "r²SCAN", "program": "our DFT code", "energy_above_hull_meV_per_atom": 73, "magnetic_order": "ferromagnetic"}, "notes_on_the_results": {"notes": ["The remaining notes are on the crystal's structure and ground state.", "The crystal's relaxation moved far from the starting structure."]}, "run_times": {"this_property": ["Our DFT code, r²SCAN single point with Bader charges (8 atoms, 968 k-points, spin-polarised): 3.9 min on 4 vCPUs (Intel Xeon)."]}}